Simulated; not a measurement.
{"formula": "AgSbH2Cl8", "space_group": "C2/m", "property": "spin–orbit splittings at the band edges", "method": {"name": "r²SCAN with spin–orbit coupling", "program": "dft", "known_error": "In our tests on 11 semiconductors with no atom heavier than tellurium, r²SCAN's split-off energies were typically 5% under the measured ones (in Carrier and Wei, arXiv:cond-mat/0403409), while its gaps are usually too narrow, and its spin splittings have had only one test against measurement (Sakano et al., arXiv:1205.3005)."}, "notes": ["The bands, and so the gap, were made self-consistent with spin–orbit coupling, with no atom moved.", "The crystal has an inversion, which with time reversal keeps every level twofold, so no band's spins are split.", "The remaining notes are on the crystal's structure and ground state.", "r²SCAN+rVV10 puts Cu's and Ag's filled d levels too high, so such a compound's gap is typically 1 to 2 eV too narrow, and can close."], "structure": {"cell": {"a": 9.925, "b": 7.464, "c": 7.568, "beta": 91.3}, "sites": [["Ag", "2a", 0, 0, 0], ["Sb", "2c", 0, 0, 0.5], ["H", "4i", 0.2792, 0, 0.8172], ["Cl", "4i", 0.2395, 0, 0.5062], ["Cl", "4i", 0.285, 0, 0.9888], ["Cl", "8j", 0.0011, 0.2291, 0.7239]], "relaxed_in": "r²SCAN+rVV10", "starting_structure": "a calculated one from the Alexandria database"}, "values": {"r²SCAN_gap_without_the_coupling_eV": 1.27, "r²SCAN_gap_with_the_coupling_eV": 1.26, "valence_top_at": "Γ", "conduction_bottom_at": "Γ", "valence_spin_splitting_meV": 0, "valence_spin_splitting_coefficient_α_eV_Å": 0, "conduction_spin_splitting_meV": 0, "conduction_spin_splitting_coefficient_α_eV_Å": 0}, "ground_state": {"method": "r²SCAN+rVV10", "program": "dft", "energy_above_hull_meV_per_atom": 7, "magnetic_order": "none"}, "notes_on_the_results": {"notes": ["Without the coupling, neither edge is a threefold level that lies clear of the other bands, so no split-off energy is given.", "The remaining notes are on the crystal's structure and ground state.", "The crystal's relaxation began in space group P-1 with 12 atoms in the primitive cell, and ended within 0.03 Å of the higher symmetry of space group C2/m."]}, "run_times": {"this_property": ["r²SCAN single point (12 atoms, 36 k-points): 8 s on 4 vCPUs (AMD EPYC).", "r²SCAN single point (12 atoms, 144 k-points): 12 s on 16 vCPUs (AMD EPYC).", "r²SCAN single point with band energies (12 atoms, 36 k-points, bands at 154 k-points): 8 s on 16 vCPUs (AMD EPYC).", "r²SCAN single point with band energies (12 atoms, 36 k-points, bands at 8 k-points): 10 s on 4 vCPUs (AMD EPYC).", "r²SCAN+SOC single point with band energies (12 atoms, 36 k-points, with a search for the band edges over many further k-points): 13 s on 16 vCPUs (AMD EPYC).", "Together these used 10 vCPU-minutes."]}}